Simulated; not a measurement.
{"formula": "C14H17Cl3CuN2O2", "space_group": "P-1", "property": "electric field gradients and quadrupole couplings", "method": {"name": "r²SCAN+rVV10", "program": "dft", "known_error": "In our tests on 74 crystals, none a known magnet or with a U, 83 quadrupole couplings lay typically 10% from the measured ones, but small ones can be far off, and in four salts with nearly degenerate d orbitals Fe's Mössbauer splittings were mostly 1.6 to 3 times too large."}, "notes": ["The gradients are for atoms at rest. Vzz is the tensor's principal value of largest size. A coupling is the size of eQVzz/h, for the isotope's tabulated quadrupole moment Q (Stone, IAEA, INDC(NDS)-0833, 2021). A site's number counts its element's sites in the structure's order.", "The gradients are those of the magnetic state, whose order, uneven filling of the orbitals or slight distortion can give a site a gradient or an asymmetry that the structure's symmetry forbids. Where it makes a site's atoms differ, the largest is given. An NQR line leaves out the hyperfine field of that order, which would split it.", "Our tests had no ²H, and no ¹⁴N in a molecule. Where water or a CH₃, NH₃ or NH₄ group turns, a measured coupling is an average, and can be far smaller.", "The remaining notes are on the crystal's structure and ground state.", "r²SCAN binds monovalent Cu in oxides too weakly against divalent Cu and the metal, by about 0.1 eV for each Cu atom in our test against measurement. So it makes Cu₂O unstable against CuO and Cu, though the real one is stable. r²SCAN binds monovalent Cu in halides too weakly against divalent Cu and the metal, by 0.3 to 0.5 eV for each Cu atom in our tests against measurement. So it makes the real CuCl, CuBr and CuI unstable, and halides with less Cu too stable.", "Without a U, the gap in r²SCAN+rVV10 of a compound with moments on an open d shell can be several times too narrow.", "r²SCAN+rVV10 can choose the wrong magnetic order, or give one to a crystal that really has none."], "caution": "Some of these results are doubtful; see the notes after them.", "structure": {"cell": {"a": 5.935, "b": 9.632, "c": 15.225, "alpha": 98.75, "beta": 93.95, "gamma": 104.8}, "sites": [["N", "2i", 0.0031, 0.3135, 0.232], ["N", "2i", 0.0929, 0.3317, 0.3201], ["H", "2i", 0.0753, 0.8918, 0.5473], ["H", "2i", 0.0436, 0.726, 0.9398], ["H", "2i", 0.0285, 0.9023, 0.8311], ["H", "2i", 0.097, 0.5501, 0.1159], ["H", "2i", 0.026, 0.8415, 0.4295], ["H", "2i", 0.0974, 0.3573, 0.8341], ["H", "2i", 0.1451, 0.4284, 0.9501], ["H", "2i", 0.2475, 0.9988, 0.4797], ["H", "2i", 0.2852, 0.7014, 1.0038], ["H", "2i", 0.3322, 0.823, 0.9268], ["H", "2i", 0.311, 0.7332, 0.3465], ["H", "2i", 0.3271, 0.2182, 0.282], ["H", "2i", 0.3901, 0.4017, 0.6483], ["H", "2i", 0.4096, 0.8455, 0.6317], ["H", "2i", 0.3881, 0.3125, 0.1436], ["H", "2i", 0.4451, 0.4338, 0.0667], ["H", "2i", 0.4868, 0.5023, 0.1832], ["Cu", "2i", 0.0368, 0.5492, 0.5986], ["C", "2i", 0.0452, 0.0191, 0.8372], ["C", "2i", 0.0863, 0.4479, 0.8847], ["C", "2i", 0.146, 0.6074, 0.7747], ["C", "2i", 0.161, 0.8868, 0.4862], ["C", "2i", 0.2236, 0.7186, 0.9382], ["C", "2i", 0.2408, 0.5932, 0.8668], ["C", "2i", 0.2635, 0.2762, 0.338], ["C", "2i", 0.3149, 0.3559, 0.5058], ["C", "2i", 0.3349, 0.7991, 0.4892], ["C", "2i", 0.3743, 0.284, 0.4256], ["C", "2i", 0.3967, 0.7279, 0.411], ["C", "2i", 0.4339, 0.3477, 0.5869], ["C", "2i", 0.4492, 0.7896, 0.5694], ["C", "2i", 0.4953, 0.5857, 0.8678], ["O", "2i", 0.1493, 0.4275, 0.5053], ["O", "2i", 0.2017, 0.5309, 0.7066], ["Cl", "2i", 0.1653, 0.0749, 0.7401], ["Cl", "2i", 0.2383, 0.9532, 0.1574], ["Cl", "2i", 0.2354, 0.1121, 0.9346]], "relaxed_in": "r²SCAN+rVV10", "starting_structure": "a measured one from the Crystallography Open Database"}, "values": {"sites": {"N1": {"Vzz_1e21_V_per_m2": 8.92, "asymmetry": 0.62, "isotope": "14N", "quadrupole_coupling_size_MHz": 4.41, "highest_NQR_line_MHz": 3.99}, "N2": {"Vzz_1e21_V_per_m2": -5.12, "asymmetry": 0.81, "isotope": "14N", "quadrupole_coupling_size_MHz": 2.53, "highest_NQR_line_MHz": 2.41}, "H1": {"Vzz_1e21_V_per_m2": 2.81, "asymmetry": 0.04, "isotope": "2H", "quadrupole_coupling_size_MHz": 0.194, "highest_NQR_line_MHz": 0.147}, "H2": {"Vzz_1e21_V_per_m2": 2.82, "asymmetry": 0.02, "isotope": "2H", "quadrupole_coupling_size_MHz": 0.195, "highest_NQR_line_MHz": 0.147}, "H3": {"Vzz_1e21_V_per_m2": 2.27, "asymmetry": 0.01, "isotope": "2H", "quadrupole_coupling_size_MHz": 0.157, "highest_NQR_line_MHz": 0.118}, "H4": {"Vzz_1e21_V_per_m2": 2.8, "asymmetry": 0.03, "isotope": "2H", "quadrupole_coupling_size_MHz": 0.193, "highest_NQR_line_MHz": 0.146}, "H5": {"Vzz_1e21_V_per_m2": 2.81, "asymmetry": 0.04, "isotope": "2H", "quadrupole_coupling_size_MHz": 0.194, "highest_NQR_line_MHz": 0.147}, "H6": {"Vzz_1e21_V_per_m2": 2.79, "asymmetry": 0.03, "isotope": "2H", "quadrupole_coupling_size_MHz": 0.193, "highest_NQR_line_MHz": 0.146}, "H7": {"Vzz_1e21_V_per_m2": 2.82, "asymmetry": 0.03, "isotope": "2H", "quadrupole_coupling_size_MHz": 0.195, "highest_NQR_line_MHz": 0.148}, "H8": {"Vzz_1e21_V_per_m2": 2.77, "asymmetry": 0.03, "isotope": "2H", "quadrupole_coupling_size_MHz": 0.191, "highest_NQR_line_MHz": 0.145}, "H9": {"Vzz_1e21_V_per_m2": 2.8, "asymmetry": 0.03, "isotope": "2H", "quadrupole_coupling_size_MHz": 0.194, "highest_NQR_line_MHz": 0.146}, "H10": {"Vzz_1e21_V_per_m2": 2.78, "asymmetry": 0.02, "isotope": "2H", "quadrupole_coupling_size_MHz": 0.192, "highest_NQR_line_MHz": 0.145}, "H11": {"Vzz_1e21_V_per_m2": 2.83, "asymmetry": 0.06, "isotope": "2H", "quadrupole_coupling_size_MHz": 0.195, "highest_NQR_line_MHz": 0.15}, "H12": {"Vzz_1e21_V_per_m2": 2.7, "asymmetry": 0.08, "isotope": "2H", "quadrupole_coupling_size_MHz": 0.187, "highest_NQR_line_MHz": 0.144}, "H13": {"Vzz_1e21_V_per_m2": 2.75, "asymmetry": 0.08, "isotope": "2H", "quadrupole_coupling_size_MHz": 0.19, "highest_NQR_line_MHz": 0.146}, "H14": {"Vzz_1e21_V_per_m2": 2.8, "asymmetry": 0.08, "isotope": "2H", "quadrupole_coupling_size_MHz": 0.194, "highest_NQR_line_MHz": 0.149}, "H15": {"Vzz_1e21_V_per_m2": 2.8, "asymmetry": 0.02, "isotope": "2H", "quadrupole_coupling_size_MHz": 0.193, "highest_NQR_line_MHz": 0.146}, "H16": {"Vzz_1e21_V_per_m2": 2.81, "asymmetry": 0.03, "isotope": "2H", "quadrupole_coupling_size_MHz": 0.194, "highest_NQR_line_MHz": 0.147}, "H17": {"Vzz_1e21_V_per_m2": 2.82, "asymmetry": 0.02, "isotope": "2H", "quadrupole_coupling_size_MHz": 0.195, "highest_NQR_line_MHz": 0.148}, "Cu": {"Vzz_1e21_V_per_m2": -4.66, "asymmetry": 0.3, "Vzz_axis": "at 89° to its shortest bond (to N)", "isotope": "63Cu", "quadrupole_coupling_size_MHz": 24.8, "highest_NQR_line_MHz": 12.6}, "C1": {"Vzz_1e21_V_per_m2": -4.58, "asymmetry": 0.03}, "C2": {"Vzz_1e21_V_per_m2": 0.88, "asymmetry": 0.26}, "C3": {"Vzz_1e21_V_per_m2": -3.25, "asymmetry": 1.0}, "C4": {"Vzz_1e21_V_per_m2": 0.75, "asymmetry": 0.17}, "C5": {"Vzz_1e21_V_per_m2": 0.67, "asymmetry": 0.26}, "C6": {"Vzz_1e21_V_per_m2": 0.62, "asymmetry": 0.68}, "C7": {"Vzz_1e21_V_per_m2": 2.87, "asymmetry": 0.51}, "C8": {"Vzz_1e21_V_per_m2": -3.21, "asymmetry": 0.07}, "C9": {"Vzz_1e21_V_per_m2": 2.62, "asymmetry": 0.23}, "C10": {"Vzz_1e21_V_per_m2": 1.47, "asymmetry": 0.67}, "C11": {"Vzz_1e21_V_per_m2": 3.04, "asymmetry": 0.19}, "C12": {"Vzz_1e21_V_per_m2": 2.54, "asymmetry": 0.38}, "C13": {"Vzz_1e21_V_per_m2": 2.56, "asymmetry": 0.39}, "C14": {"Vzz_1e21_V_per_m2": 0.71, "asymmetry": 0.23}, "O1": {"Vzz_1e21_V_per_m2": 12.7, "asymmetry": 0.36, "isotope": "17O", "quadrupole_coupling_size_MHz": 7.86, "highest_NQR_line_MHz": 2.3}, "O2": {"Vzz_1e21_V_per_m2": 11.1, "asymmetry": 0.47, "isotope": "17O", "quadrupole_coupling_size_MHz": 6.87, "highest_NQR_line_MHz": 1.98}, "Cl1": {"Vzz_1e21_V_per_m2": 37.8, "asymmetry": 0.01, "isotope": "35Cl", "quadrupole_coupling_size_MHz": 74.6, "highest_NQR_line_MHz": 37.3}, "Cl2": {"Vzz_1e21_V_per_m2": 38.0, "asymmetry": 0.0, "isotope": "35Cl", "quadrupole_coupling_size_MHz": 75.1, "highest_NQR_line_MHz": 37.5}, "Cl3": {"Vzz_1e21_V_per_m2": 38.3, "asymmetry": 0.03, "isotope": "35Cl", "quadrupole_coupling_size_MHz": 75.8, "highest_NQR_line_MHz": 37.9}}}, "ground_state": {"method": "r²SCAN+rVV10", "program": "dft", "energy_above_hull_meV_per_atom": 278, "magnetic_order": "antiferromagnetic"}, "notes_on_the_results": {"notes": ["By Löwdin's projections, Cu's d orbitals hold 9.32 electrons, and dxy + dx²−y² − (dxz + dyz)/2 − dz² is −0.52, with z along the axis of Vzz. These counts move charge from anions to cations, so they compare only between sites with like neighbours, and to about 0.03 electron. A positive imbalance makes Vzz more positive, but uneven p orbitals, which aren't counted, often outweigh it.", "Where the asymmetry is near 1, Vzz's sign and axis say little.", "The remaining notes are on the crystal's structure and ground state.", "Its volume ends 5% smaller than in the measured structure from which it began. The calculation leaves out thermal and zero-point expansion."]}, "run_times": {"this_property": ["r²SCAN+rVV10 single point with electric field gradients (78 atoms, 56 k-points, spin-polarised): 6.1 min on 16 vCPUs (Intel Xeon).", "r²SCAN+rVV10 single point (78 atoms, 56 k-points, spin-polarised): 12 min on 16 vCPUs (Intel Xeon).", "Together these used 4.9 vCPU-hours."]}}